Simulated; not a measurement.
{"formula": "MnPdAuAl", "space_group": "F-43m", "property": "Mössbauer parameters", "of": {"nucleus": "197Au"}, "method": {"name": "r²SCAN", "program": "dft", "known_error": "In our tests on ten salts, and no alloy, its splittings missed the measured ones by 0.4 mm/s on average, and by as much where they were small."}, "notes": ["The parameters are for atoms at rest. They are calculated with harder PAW data than usual. Velocities are for the γ ray of 77.3 keV.", "The hyperfine field rests on the calculated magnetic order, leaves out its orbital and dipolar parts, which can be as large, and isn't given as a value. It has hardly been tested at this nucleus, and may be several times off.", "The line was fitted to shifts from −1.47 to +2.45 mm/s, so one outside that range may be further off.", "The values leave out spin–orbit coupling.", "The remaining notes are on the crystal's structure and ground state.", "r²SCAN can give a metal moments that are too large, or that the real one lacks, and can choose the wrong order."], "values": {"sites": {"Au": {"isomer_shift_mm_per_s": null, "quadrupole_splitting_mm_per_s": 0, "contact_hyperfine_field_T": null}}}, "structure": {"cell": {"a": 6.257}, "sites": [["Mn", "4a", 0, 0, 0], ["Pd", "4c", 0.25, 0.25, 0.25], ["Au", "4d", 0.75, 0.75, 0.75], ["Al", "4b", 0.5, 0.5, 0.5]], "relaxed_in": "r²SCAN", "starting_structure": "a calculated one from the Alexandria database"}, "ground_state": {"method": "r²SCAN", "program": "dft", "energy_above_hull_meV_per_atom": 87, "magnetic_order": "ferromagnetic"}, "notes_on_the_results": {"notes": ["At Au the isomer shift comes out as +3.36 mm/s.", "At Au the calculation gives a contact hyperfine field of −137.5 T, counted as positive along the crystal's net spin moment.", "By Löwdin's projections, Au's d orbitals hold 9.62 electrons. These counts move charge from anions to cations, so they compare only between sites with like neighbours, and to about 0.03 electron.", "The isomer shift is against a source in Pt, from the density at the nucleus by a straight line that is fitted to the measured shifts of 12 sites. It misses those by nearly a fifth of their range, so the shift isn't given as a value."]}, "run_times": {"this_property": ["r²SCAN single point with electric field gradients (4 atoms, 25×25×25 k-mesh, spin-polarised, 800 eV cutoff): 96 s on 16 vCPUs (Intel Xeon).", "r²SCAN single point with electric field gradients (4 atoms, 19×19×19 k-mesh, spin-polarised, 800 eV cutoff): 3.2 min on 4 vCPUs (Intel Xeon).", "r²SCAN single point (4 atoms, 15×15×15 k-mesh, spin-polarised): 79 s on 4 vCPUs (Intel Xeon).", "Together these used 44 vCPU-minutes."]}}